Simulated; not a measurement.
{"formula": "Ti2PdCu2", "space_group": "P4/nmm", "property": "orbital make-up of the electronic states", "method": {"name": "r²SCAN, with Löwdin's projections of the states", "program": "our DFT code", "known_error": "In our tests on 61 crystals, our DFT code and VASP agreed within 0.05 eV on a centre and 1 point on a share nine times in ten, but another choice of orbitals often changes a share by 10 to 60% of itself, and typically moves a centre by 0.1 eV, or by 0.3 for an early metal's d and 0.7 for a metal's p."}, "notes": ["Our DFT code projects the states on free atoms' orbitals, made orthogonal by Löwdin's method, and our own script averages over energy, so counts and shares are approximate.", "A shell's centre is the mean energy of the middle 80% of its filled states, over all its element's atoms, and its marks are the means around their 10% and 90% points. Its count includes its share of the bonds, so a formally empty shell has one too.", "Energies are from the Fermi level, and states are counted down to −12 eV, or −17 for Ti 3d. A shell may have gaps between its marks, so its centre is a mean and needn't be a level. Weight in a distant band can pull a mark far out, and the centre too.", "Densities of states are of both spins, and are converged to about 5%, except beside narrow peaks and in dips. Those at the Fermi level are averaged over about 0.1 eV, so beside a steep edge they take in its tail.", "The rest of the states lies in shells that aren't named, such as most elements' outer s, or in no orbital, as between the atoms. Most metals' empty p shells aren't projected on, so their neighbours' counts and shares take in part of that weight."], "structure": {"origin_choice": 2, "cell": {"a": 3.188, "c": 13.959}, "sites": [["Ti", "2c", 0.25, 0.25, 0.0597], ["Ti", "2c", 0.25, 0.25, 0.6439], ["Pd", "2c", 0.25, 0.25, 0.26], ["Cu", "2c", 0.25, 0.25, 0.4571], ["Cu", "2c", 0.25, 0.25, 0.8436]], "relaxed_in": "r²SCAN", "starting_structure": "a calculated one, made by putting other elements into a structure from the Materials Project or the Crystallography Open Database and relaxing it with the learned potential PET-OMat"}, "values": {"filled_shells": {"Ti 3d": {"electrons_per_atom": 2.9, "centre_eV": -1.84, "lower_mark_eV": -4.7, "upper_mark_eV": -0.3}, "Pd 4d": {"electrons_per_atom": 9.2, "centre_eV": -3.89, "lower_mark_eV": -5.2, "upper_mark_eV": -2.1}, "Cu 3d": {"electrons_per_atom": 9.7, "centre_eV": -3.42, "lower_mark_eV": -4.6, "upper_mark_eV": -2.4}}, "states_at_the_fermi_level_per_eV_per_atom": 0.41, "mean_states_per_eV_per_atom_in_ranges_from_the_fermi_level": {"−1.5 to 0 eV": 0.69, "−0.3 to 0 eV": 0.54, "0 to 0.3 eV": 0.43, "0 to 1.5 eV": 0.97}, "shares_at_the_fermi_level_percent": {"Ti 3d": 65, "Pd 4d": 6, "Cu 3d": 4, "the rest": 25}, "states_at_the_fermi_level_per_eV_per_atom_of_its_element": {"Ti 3d": 0.66, "Pd 4d": 0.11, "Cu 3d": 0.046}}, "ground_state": {"method": "r²SCAN", "program": "our DFT code", "energy_above_hull_meV_per_atom": 14, "magnetic_order": "none"}, "notes_on_the_results": {"notes": ["Within 1.5 eV of the Fermi level the density of states, per eV and atom and averaged over about 0.1 eV, is highest (1.58) at +1.00 eV. Within 1.5 eV of the Fermi level it is lowest (0.40) at +0.05 eV."]}, "run_times": {"this_property": ["Our DFT code, r²SCAN single point with density of states (10 atoms, 363 k-points, 2,205-point k-mesh for the density of states): 19 s on 16 vCPUs (AMD EPYC)."]}}